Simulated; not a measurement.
{"formula": "Ni2RuPdAl4", "space_group": "R-3m", "property": "relaxed structure and formation energy", "method": {"name": "r²SCAN", "program": "dft", "known_error": "On alloys and other crystals with few anions or none in our tests, it missed measured formation enthalpies by 0.05 eV per atom and volumes by 1.5% on average. Its competing phases and elements may have used any of our builds. Put on one zero, their energies agreed within 0.13 meV per atom in nine of ten, but about one magnetic run in fifty ended in another state."}, "notes": ["A learned potential took the relaxation's first steps, and DFT finished it. No distortion of lower symmetry was looked for, except any that an order of spins or orbitals brings, so the crystal may be unstable against one.", "The hull is built from a list of measured and predicted phases of these elements, in the same method. Most of those were relaxed by a learned potential and then loosely by DFT, which in a few left the potential's cell as it was.", "In our tests the cohesive energies of 22 transition metals missed by 0.4 eV per atom on average, and a compound carries its elements' errors in proportion.", "The states at the Fermi level are averaged over about 0.1 eV.", "A label such as Al1 counts that element's sites, in the structure's order.", "Our list of phases has no other structure of this formula, so none was compared."], "structure": {"cell": {"a": 4.158, "c": 20.536}, "sites": [["Ni", "6c", 0, 0, 0.2523], ["Ru", "3a", 0, 0, 0], ["Pd", "3b", 0, 0, 0.5], ["Al", "6c", 0, 0, 0.1232], ["Al", "6c", 0, 0, 0.3738]], "relaxed_in": "r²SCAN", "before_relaxation": {"source": "a calculated one from the Alexandria database", "space_group": "R-3m", "cell": {"a": 4.199, "c": 20.694}, "sites": [["Ni", "6c", 0, 0, 0.2518], ["Ru", "3a", 0, 0, 0], ["Pd", "3b", 0, 0, 0.5], ["Al", "6c", 0, 0, 0.1231], ["Al", "6c", 0, 0, 0.3734]]}}, "values": {"formation_energy_eV_per_atom": -0.726, "energy_above_hull_meV_per_atom": 64, "cohesive_energy_eV_per_atom": 4.98, "band_gap_eV": 0.0, "states_at_fermi_level_per_eV_per_atom": 0.46, "unenhanced_sommerfeld_coefficient_mJ_per_K2_per_mol_of_atoms": 1.08, "density_g_per_cm3": 7.01, "volume_Å3_per_atom": 12.81, "magnetic_order": "none", "dimensions_of_bonding": 3, "is_polar": false, "nearest_neighbours_Å": {"Ni–Al": 2.5, "Ru–Al": 2.53, "Pd–Al": 2.56}, "neighbours": {"Ni": "8 Al at 2.50 to 2.65 Å, 3 Ru at 2.92 Å and 3 Pd at 2.98 Å", "Ru": "8 Al (2 at 2.53 and 6 at 2.54 Å) and 6 Ni at 2.92 Å", "Pd": "8 Al (6 at 2.56 and 2 at 2.59 Å) and 6 Ni at 2.98 Å", "Al1": "1 Ru at 2.53 Å, 4 Ni (3 at 2.55 and 1 at 2.65 Å), 3 Pd at 2.56 Å and 6 Al (3 at 2.94 and 3 at 2.99 Å)", "Al2": "4 Ni (1 at 2.50 and 3 at 2.54 Å), 3 Ru at 2.54 Å, 1 Pd at 2.59 Å and 6 Al (3 at 2.92 and 3 at 2.94 Å)"}, "lowest_mixture_of_other_formulas": [{"formula": "NiRuAl2", "space_group": "P4/mmm", "share_of_atoms": 0.5, "formation_energy_eV_per_atom": -0.778, "structure_is_from": "OQMD"}, {"formula": "NiAl", "space_group": "Pm-3m", "share_of_atoms": 0.25, "formation_energy_eV_per_atom": -0.676, "structure_is_from": "the Materials Project"}, {"formula": "PdAl", "space_group": "P2_13", "share_of_atoms": 0.25, "formation_energy_eV_per_atom": -0.926, "structure_is_from": "the Materials Project"}], "energy_above_that_mixture_meV_per_atom": 64}, "notes_on_the_results": {"notes": ["The formation energy is relative to ferromagnetic fcc Ni, hcp Ru, fcc Pd (ferromagnetic in r²SCAN, unlike the real metal; the moments lower that metal by about 10 meV per Pd atom) and fcc Al.", "No lower state came from starting with parallel or opposed spins."]}, "run_times": {"relaxation_and_ground_state": ["The learned potential PET-OMat, first guess at the structure, which DFT may not use (8 atoms): 8 s on 4 vCPUs (AMD EPYC).", "r²SCAN single point, 10 runs: from 6 s (8 atoms, 338 k-points, light settings) to 14 s (16 atoms, 169 k-points, spin-polarised, light settings) on 4 vCPUs, summing to 99 s.", "r²SCAN single point, 2 runs (16 atoms, 196 k-points, spin-polarised, light settings): 15 to 16 s each on 16 vCPUs (AMD EPYC).", "r²SCAN relaxation (8 atoms, 392 k-points, 5 steps): 12 s on 4 vCPUs (AMD EPYC).", "r²SCAN relaxation (8 atoms, 864 k-points, 4 steps): 9 s on 16 vCPUs (AMD EPYC).", "r²SCAN single point with band energies (8 atoms, 500 k-points, bands at 213 k-points): 15 s on 4 vCPUs (AMD EPYC).", "Together these used 20 vCPU-minutes."]}}